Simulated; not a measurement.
{"formula": "Ba(O2)2", "space_group": "C2/c", "property": "vacancy", "of": {"defect": "Ba vacancy", "charge": 0}, "method": {"name": "r²SCAN supercell, relaxed in a fixed cell", "program": "dft", "known_error": "In 25 pure metals the vacancy's energy was 0.3 eV from the measured one on average and up to 1.1 eV off; no alloy or metallic compound was checked, and of magnetic compounds only two oxides, whose O vacancies were 0.3 and 0.9 eV too high."}, "notes": ["The remaining notes are on the crystal's structure and ground state.", "r²SCAN can give a metal moments that are too large, or that the real one lacks, and can choose the wrong order."], "caution": "The crystal's structure or ground state is in some doubt; see the notes after the results.", "structure": {"cell": {"a": 5.113, "b": 8.391, "c": 6.74, "beta": 91.89}, "sites": [["Ba", "4e", 0, 0.149, 0.25], ["O", "8f", 0.0636, 0.1685, 0.6617], ["O", "8f", 0.0909, 0.4586, 0.0419]], "relaxed_in": "r²SCAN", "starting_structure": "a calculated one from the Alexandria database"}, "values": {"formation_energy_with_its_atom_put_in_its_element_eV": null, "element_as": null, "change_of_net_moment_muB": null}, "ground_state": {"method": "r²SCAN", "program": "dft", "energy_above_hull_meV_per_atom": 58, "magnetic_order": "ferromagnetic", "kind_of_order_is_decided_in_this_method": false}, "notes_on_the_results": {"notes": ["Its energy isn't settled. One Ba lies 6.7 Å away, about as far as the supercell reaches, yet its bond to one O, which is 5.8 Å from the defect, goes from 3.12 to 3.51 Å. So the distortion may be that of the defect and its copies together, and a lone one's may differ. The crystal itself has a lower form, into which the defect lets it relax. With the atom put back, the supercell of 80 atoms relaxes to 4 meV per atom under the crystal, or 0.30 eV in all. There Ba has moved furthest, by 0.37 Å, and to within 0.1 Å the space group is C2/c. In a metal, so small a gain may come from the sampling of k-points. In a supercell of 80 atoms that repeats every 10.8 Å, the calculation gave 6.63 eV for the vacancy, against bcc Ba (space group Im-3m). The vacancy is set against the supercell relaxed without it, which lies 0.30 eV under the undistorted crystal. The cell's net moment changed by +2.00 μB. A lone vacancy's energy in this crystal may be very different, so nothing here counts as a value. A learned potential (PET-OMat) gave DFT its first guess.", "The remaining notes are on the crystal's structure and ground state.", "The magnetic order is undecided, since the lowest states are too close to rank with confidence.", "The crystal's O₂ or O₃ groups have unpaired electrons, which r²SCAN spreads into a band. The superoxides of K, Rb and Cs are really insulators (Kováčik et al., 2012, arXiv:1206.1423), and this crystal may well be one too."]}, "run_times": {"this_property": ["The learned potential PET-OMat, relaxations of a supercell with a vacancy (79 atoms, 1 defect position): 3.8 min on 16 vCPUs (AMD EPYC).", "r²SCAN relaxation in a fixed cell, 4 runs (16 k-points, spin-polarised): from 3.7 min (80 atoms, 14 steps) to 9.7 min (79 atoms, 29 steps) on 16 vCPUs (AMD EPYC), summing to 24 min.", "r²SCAN single point, 4 runs (spin-polarised): from 18 s (10 atoms, 1,152 k-points) to 7.8 min (80 atoms, 144 k-points) on 16 vCPUs (AMD EPYC), summing to 17 min.", "r²SCAN single point (10 atoms, 128 k-points, spin-polarised): 18 s on 4 vCPUs (AMD EPYC).", "Together these used 12 vCPU-hours.", "Its runs, timed or not, include those on the perfect crystal, but not any shared ones behind its element's energy."]}}